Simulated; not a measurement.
{"formula": "EuGd2Te4", "space_group": "P2/m", "property": "magnetic ground state among collinear orders", "method": {"name": "r²SCAN+rVV10", "program": "dft", "known_error": "On compounds whose moments are Eu's in our tests, it told rightly whether a magnet has a net moment or is an antiferromagnet in 40 of 65, gave a net moment to 25 of the 51 antiferromagnets, and gave moments to all 6 that have no magnetic order. Its competing phases and elements may have used any of our builds. Put on one zero, their energies agreed within 0.13 meV per atom in nine of ten, but about one magnetic run in fifty ended in another state."}, "notes": ["The moments are spins alone, and a site's is that within a sphere whose radius is about 0.4 of its atom's shortest bond.", "A label such as Gd1 counts that element's sites, in the structure's order.", "The values with spin–orbit coupling rest on a further run, with no atom moved and the spins started along c. All the others leave it out.", "The polarisation is averaged over about 0.1 eV.", "r²SCAN can make the volume of a compound of divalent Eu 5% too small."], "caution": "Some of these results are doubtful; see the notes after them.", "values": {"magnetic_order": "ferromagnetic", "kind_of_order_is_decided_in_this_method": false, "net_moment_μB_per_formula_unit": 21.0, "magnetisation_T": 0.98, "site_moments_μB": {"Eu": 6.83, "Gd1": 7.05, "Gd2": 7.04, "Te1": -0.06, "Te2": -0.07}, "spin_polarisation_at_fermi_level_percent": 100, "whole_band_gap_of_the_insulating_spin_eV": 1.35, "with_spin_orbit": {"sizes_of_spin_moments_μB": {"Eu": 6.8, "Gd": 7.02}, "net_spin_moment_μB_per_formula_unit": 20.93}, "without_it_on_the_same_k_points": {"sizes_of_spin_moments_μB": {"Eu": 6.83, "Gd": 7.04}, "net_spin_moment_μB_per_formula_unit": 21.0}, "list_of_orders": [{"order": "parallel spins", "energy_meV_per_magnetic_atom": 0}, {"order": "spins opposed in half of the Gd1–Gd2 pairs at 4.39 Å, all of the Eu–Gd2 pairs at 6.24 Å and none at 6.33 Å", "energy_meV_per_magnetic_atom": 0.9}, {"order": "spins opposed in half of the Gd1–Gd2 pairs at 4.39 Å, half of the Eu–Gd2 pairs at 6.24 Å and half at 6.33 Å", "energy_meV_per_magnetic_atom": 2.0}, {"order": "spins opposed in all of the Gd1–Gd2 pairs at 4.39 Å, all of the Eu–Gd2 pairs at 6.24 Å and all at 6.33 Å", "energy_meV_per_magnetic_atom": 2.1}, {"order": "Eu opposed to Gd (spins opposed in none of the Gd1–Gd2 pairs at 4.39 Å, all of the Eu–Gd2 pairs at 6.24 Å and all at 6.33 Å)", "energy_meV_per_magnetic_atom": 6.0}]}, "structure": {"cell": {"a": 7.586, "b": 4.44, "c": 7.811, "beta": 108.26}, "sites": [["Eu", "1a", 0, 0, 0], ["Gd", "1f", 0, 0.5, 0.5], ["Gd", "1g", 0.5, 0, 0.5], ["Te", "2m", 0.2475, 0, 0.7367], ["Te", "2n", 0.261, 0.5, 0.2566]], "relaxed_in": "r²SCAN+rVV10", "starting_structure": "a calculated one, made by putting other elements into a structure from the Materials Project or the Crystallography Open Database and relaxing it with the learned potential PET-OMat"}, "ground_state": {"method": "r²SCAN+rVV10", "program": "dft", "energy_above_hull_meV_per_atom": 15}, "notes_on_the_results": {"notes": ["By their coarse meshes of k-points, the list's energies can be several meV off.", "The magnetic order is undecided, since the lowest states are too close to rank with confidence. One of them has opposed spins and no net moment, and the values are for another. The pairs that Te bridges at over 140° are Eu–Te–Gd at 6.24 Å (177°) and 6.33 Å (178°).", "This is the lowest state found from 15 collinear starts. The list's distances and energies, per Eu or Gd atom, are from rougher runs with fewer k-points, on the structure relaxed from parallel spins. With the two compared states relaxed and with the full k-points, the best other state lies 0.8 meV per Eu or Gd atom higher. The list leaves out further states, from +2.6 up.", "It is a half-metal, with its gap in the minority spin. r²SCAN puts europium's filled 4f states too high, which often closes a gap, and then makes its magnetic order and spin polarisation unreliable. In that functional the crystal's electrons nearly fill whole bands, so the real one may well be a semiconductor.", "Spin–orbit coupling takes the ground state's density of states at the Fermi level from 0.19 to 0.55 per eV per atom. So large a change may come from a sharp peak, and is then unreliable.", "r²SCAN+rVV10 can choose the wrong magnetic order in a metal."]}}